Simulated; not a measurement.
{"formula": "RbTlCuCl4", "space_group": "P2_1/m", "property": "band gap", "method": {"name": "HSE06, without phonons or spin–orbit coupling, but for the values that name the coupling", "program": "dft", "known_error": "In our tests on 44 magnetic insulators of 3d metals, HSE06 missed the measured gap, mostly an edge of absorption, by 0.7 eV on average, and was usually too wide."}, "notes": ["Whether the gap is direct is judged in the zone of the magnetic cell, which is twice as large as the crystal's primitive cell and folds its bands.", "That is with the moments along c, and is only an estimate, since a magnet's band edges may be other states in the two methods.", "The remaining notes are on the crystal's structure and ground state.", "r²SCAN binds monovalent Cu in halides too weakly against divalent Cu and the metal, by 0.3 to 0.5 eV for each Cu atom in our tests against measurement. So it makes the real CuCl, CuBr and CuI unstable, and halides with less Cu too stable.", "r²SCAN+rVV10 can choose the wrong magnetic order, or give one to a crystal that really has none."], "caution": "The crystal's structure or ground state is in some doubt; see the notes after the results.", "structure": {"cell": {"a": 6.506, "b": 7.146, "c": 9.155, "beta": 111.67}, "sites": [["Rb", "2e", 0.2037, 0.25, 0.0502], ["Tl", "2e", 0.2841, 0.25, 0.574], ["Cu", "2e", 0.7804, 0.25, 0.2113], ["Cl", "2e", 0.6208, 0.25, 0.3858], ["Cl", "2e", 0.6541, 0.25, 0.9488], ["Cl", "4f", 0.0106, 0.011, 0.7266]], "relaxed_in": "r²SCAN+rVV10", "starting_structure": "a calculated one from the Alexandria database"}, "values": {"band_gap_eV": 2.14, "gap_type": "indirect", "least_direct_gap_eV": 2.21, "band_gap_with_spin_orbit_eV": 2.14, "sizes_of_the_largest_moments_within_atomic_spheres_μB": {"Cu": 0.67}}, "ground_state": {"method": "r²SCAN+rVV10", "program": "dft", "energy_above_hull_meV_per_atom": 63, "band_gap_eV": 0.44, "band_gap_with_spin_orbit_eV": 0.43, "magnetic_order": "antiferromagnetic", "kind_of_order_is_decided_in_this_method": false}, "notes_on_the_results": {"notes": ["Spin–orbit coupling doesn't change the gap in r²SCAN+rVV10 on this structure, and so is taken not to change HSE06's.", "The coupling changes the ground state's gap by at most a third, and on average narrows its direct gaps by under a third of the least one, so the bands are taken not to be inverted by it.", "The remaining notes are on the crystal's structure and ground state.", "The magnetic order is undecided, since the lowest states are too close to rank with confidence.", "The gap depends on the order: in r²SCAN+rVV10 and on the same k-points, another state, with a net moment of 1.0 μB per formula unit, has a gap that is 0.09 eV narrower.", "The ground state's band edges weren't searched for again with spin–orbit coupling, so its gap with that may be too wide."]}, "run_times": {"this_property": ["HSE06 single point with band energies (28 atoms, 12 k-points, bands at 7 k-points, spin-polarised): 1.9 min on 32 vCPUs (Intel Xeon)."]}}